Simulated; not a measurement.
{"series": "Loss of an alkene from OiPr in Si(OiPr)Z3, in the gas", "what_changes": "the ligand Z, which stays", "about": "These values are gathered from the members' own records, and the series may have further members that aren't given here. A pair of members is compared in the methods that have both. The methods disagree on it if two put it in opposite orders, each by more than any stated margin, and it's otherwise too close to tell if one is within that margin. Signs are counted likewise. A percentage is null where the mean size is within the margin. Agreement between methods doesn't show that they're right.", "quantities": [{"quantity": "the reaction's enthalpy at 298 K, in kJ/mol", "methods_and_checks": ["Single points, in Gaussian bases, on PBE0-D3(BJ) structures, with shared vibrational and spin–orbit terms. CCSD(T) is in a triple-zeta basis, with MP2's correction to quadruple zeta. A member may never have been made. The check that follows covers only the members that are marked as within it. On 16 measured enthalpies of reductive elimination (of H2, CH4, SiH4 or a halogen, mostly from groups 13 and 14), ωB97M-V is off by a mean of 11 kJ/mol (3.7%), and passes the marks that were set beforehand."], "members": [{"member": "SiH3(OiPr) (Z = H)", "ωB97M-V": 61.8, "PBE0-D3(BJ)": 70.0, "r²SCAN-D4": 65.2, "ωB97M(2)": 63.5, "CCSD(T)": 58.0}, {"member": "SiMe3(OiPr) (Z = Me)", "ωB97M-V": 62.6, "PBE0-D3(BJ)": 70.1, "r²SCAN-D4": 65.1, "ωB97M(2)": 63.9, "CCSD(T)": 59.2}, {"member": "SiF3(OiPr) (Z = F)", "ωB97M-V": 63.9, "PBE0-D3(BJ)": 71.3, "r²SCAN-D4": 66.9, "ωB97M(2)": 65.0, "CCSD(T)": 59.0}, {"member": "SiCl3(OiPr) (Z = Cl)", "ωB97M-V": 69.2, "PBE0-D3(BJ)": 76.6, "r²SCAN-D4": 71.5, "ωB97M(2)": 71.8, "CCSD(T)": 66.2}, {"member": "Si(NMe2)3(OiPr) (Z = NMe2, dimethylamido)", "ωB97M-V": 67.5, "PBE0-D3(BJ)": 73.5, "r²SCAN-D4": 68.6, "ωB97M(2)": 68.0, "CCSD(T)": 63.4}, {"member": "Si(OMe)3(OiPr) (Z = OMe, methoxo)", "ωB97M-V": 63.5, "PBE0-D3(BJ)": 70.6, "r²SCAN-D4": 65.9, "ωB97M(2)": 64.5, "CCSD(T)": 59.3}, {"member": "Si(OiPr)4 (Z = OiPr, isopropoxo)", "ωB97M-V": 66.3, "PBE0-D3(BJ)": 73.0, "r²SCAN-D4": 68.1, "ωB97M(2)": 67.2, "CCSD(T)": 62.0}], "agreement": {"margin": 4.0, "all methods": {"on_each_member's_sign": {"agree": 7, "disagree": 0}, "on_each_pair's_order": {"agree": 4, "disagree": 0, "too_close_to_tell": 17}}, "PBE0-D3(BJ) against ωB97M-V": {"on_each_member's_sign": {"agree": 7, "disagree": 0}, "on_each_pair's_order": {"agree": 4, "disagree": 0, "too_close_to_tell": 17}, "mean_difference": 7.19, "mean_absolute_difference_as_percent_of_the_mean_size": 11.1, "mean_absolute_difference_in_changes_between_members_as_percent_of_their_mean_size": null}, "r²SCAN-D4 against ωB97M-V": {"on_each_member's_sign": {"agree": 7, "disagree": 0}, "on_each_pair's_order": {"agree": 4, "disagree": 0, "too_close_to_tell": 17}, "mean_difference": 2.36, "mean_absolute_difference_as_percent_of_the_mean_size": 3.6, "mean_absolute_difference_in_changes_between_members_as_percent_of_their_mean_size": null}, "ωB97M(2) against ωB97M-V": {"on_each_member's_sign": {"agree": 7, "disagree": 0}, "on_each_pair's_order": {"agree": 6, "disagree": 0, "too_close_to_tell": 15}, "mean_difference": 1.3, "mean_absolute_difference_as_percent_of_the_mean_size": 2.0, "mean_absolute_difference_in_changes_between_members_as_percent_of_their_mean_size": null}, "CCSD(T) against ωB97M-V": {"on_each_member's_sign": {"agree": 7, "disagree": 0}, "on_each_pair's_order": {"agree": 6, "disagree": 0, "too_close_to_tell": 15}, "mean_difference": -3.96, "mean_absolute_difference_as_percent_of_the_mean_size": 6.1, "mean_absolute_difference_in_changes_between_members_as_percent_of_their_mean_size": null}}}, {"quantity": "the saddle point's enthalpy over the separate reactants at 298 K, in kJ/mol", "methods_and_checks": ["Single points, in Gaussian bases, on PBE0-D3(BJ) structures, with shared vibrational and spin–orbit terms. CCSD(T) is in a triple-zeta basis, with MP2's correction to quadruple zeta. A member may never have been made. The check that follows covers only the members that are marked as within it. A check on 9 measured activation energies (of β-hydride elimination from alkyls of B, Al and Ga, and of the decay of SiH4, Si2H6 and GeH4) missed its marks, as only 5 gave a saddle in PBE0. With ωB97M-V added for such saddles, 9 of the same cases give one, and ωB97M-V is off by a mean of 10 kJ/mol (6.3%), and most on Si2H6, whose saddle lies under its products. Its changes between like molecules are 83% off, and too few are clear for a verdict."], "members": [{"member": "SiH3(OiPr) (Z = H)", "ωB97M-V": 247.8, "PBE0-D3(BJ)": 241.4, "r²SCAN-D4": 225.5, "ωB97M(2)": 251.0, "CCSD(T)": 255.4}, {"member": "SiMe3(OiPr) (Z = Me)", "ωB97M-V": 258.3, "PBE0-D3(BJ)": 251.9, "r²SCAN-D4": 236.3, "ωB97M(2)": 259.9, "CCSD(T)": 263.0}, {"member": "SiF3(OiPr) (Z = F)", "ωB97M-V": 221.9, "PBE0-D3(BJ)": 218.7, "r²SCAN-D4": 204.8, "ωB97M(2)": 226.6, "CCSD(T)": 233.3}, {"member": "SiCl3(OiPr) (Z = Cl)", "ωB97M-V": 219.9, "PBE0-D3(BJ)": 215.7, "r²SCAN-D4": 201.2, "ωB97M(2)": 224.1, "CCSD(T)": 229.9}, {"member": "Si(NMe2)3(OiPr) (Z = NMe2, dimethylamido)", "ωB97M-V": 258.2, "PBE0-D3(BJ)": 251.9, "r²SCAN-D4": 235.7, "ωB97M(2)": 260.4, "CCSD(T)": 264.4}, {"member": "Si(OMe)3(OiPr) (Z = OMe, methoxo)", "ωB97M-V": 246.6, "PBE0-D3(BJ)": 241.5, "r²SCAN-D4": 226.6, "ωB97M(2)": 249.4, "CCSD(T)": 254.6}, {"member": "Si(OiPr)4 (Z = OiPr, isopropoxo)", "ωB97M-V": 249.1, "PBE0-D3(BJ)": 244.3, "r²SCAN-D4": 229.2, "ωB97M(2)": 251.8, "CCSD(T)": 256.7}], "agreement": {"margin": 4.0, "all methods": {"on_each_member's_sign": {"agree": 7, "disagree": 0}, "on_each_pair's_order": {"agree": 16, "disagree": 0, "too_close_to_tell": 5}}, "PBE0-D3(BJ) against ωB97M-V": {"on_each_member's_sign": {"agree": 7, "disagree": 0}, "on_each_pair's_order": {"agree": 16, "disagree": 0, "too_close_to_tell": 5}, "mean_difference": -5.2, "mean_absolute_difference_as_percent_of_the_mean_size": 2.1, "mean_absolute_difference_in_changes_between_members_as_percent_of_their_mean_size": 8.1}, "r²SCAN-D4 against ωB97M-V": {"on_each_member's_sign": {"agree": 7, "disagree": 0}, "on_each_pair's_order": {"agree": 16, "disagree": 0, "too_close_to_tell": 5}, "mean_difference": -20.4, "mean_absolute_difference_as_percent_of_the_mean_size": 8.4, "mean_absolute_difference_in_changes_between_members_as_percent_of_their_mean_size": 13.4}, "ωB97M(2) against ωB97M-V": {"on_each_member's_sign": {"agree": 7, "disagree": 0}, "on_each_pair's_order": {"agree": 16, "disagree": 0, "too_close_to_tell": 5}, "mean_difference": 3.06, "mean_absolute_difference_as_percent_of_the_mean_size": 1.3, "mean_absolute_difference_in_changes_between_members_as_percent_of_their_mean_size": 7.3}, "CCSD(T) against ωB97M-V": {"on_each_member's_sign": {"agree": 7, "disagree": 0}, "on_each_pair's_order": {"agree": 16, "disagree": 0, "too_close_to_tell": 5}, "mean_difference": 7.93, "mean_absolute_difference_as_percent_of_the_mean_size": 3.3, "mean_absolute_difference_in_changes_between_members_as_percent_of_their_mean_size": 14.8}}}]}